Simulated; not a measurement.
{"formula": "BaNiPdAs2", "space_group": "I-4m2", "property": "optical response and colour of a metal", "method": {"name": "r²SCAN", "program": "dft", "known_error": "In our tests on 21 metals, its reflectance near 633 nm missed the measured one by 4 percentage points in the median, but by 19 to 28 in copper, TiN and AuAl₂, and in an earlier test by 38 in VN."}, "notes": ["The spectrum is that of independent particles, without local fields or spin–orbit coupling. The free electrons' damping isn't calculated, but taken as 0.1 eV. The transitions between bands are smeared by 0.1 eV, and their lifetimes, which would smooth peaks and dips, are left out.", "A reflectance is a flat surface's at normal incidence, and the colour is that of its mirror reflection in daylight. They and ε are means over polarisations. The film is free-standing and has that mean ε, and the sunlight is AM1.5G. The sphere is far smaller than the wavelength, and a value for a range is a mean over photon energy. The dip is the lowest clear local minimum from 390 to 750 nm, and its place is only rough.", "The lowest plasmon is taken as the first energy at which ε₁ rises through zero with an ε₂ under 2, or under 5 if that zero is sharp. The strongest peak of energy loss can lie far higher. Over 8 eV ε₁ often grazes zero, so the plasmon can be many eV wide, and another zero could have counted. Its energy hasn't been tested against measurement."], "structure": {"cell": {"a": 4.264, "c": 11.798}, "sites": [["Ba", "2a", 0, 0, 0], ["Ni", "2c", 0, 0.5, 0.25], ["Pd", "2d", 0, 0.5, 0.75], ["As", "4e", 0, 0, 0.3498]], "relaxed_in": "r²SCAN", "starting_structure": "a calculated one from the Alexandria database"}, "values": {"unscreened_plasma_energy_of_free_electrons_eV": 4.35, "least_unscreened_plasma_energy_over_polarisations_eV": 2.49, "polarisation_of_plasmon_and_onset": "across c", "lowest_plasmon_eV": 12.98, "interband_onset_eV": null, "reflectance_percent": {"450 nm": 33, "550 nm": 27, "633 nm": 37, "650 nm": 41}, "permittivity_at_633_nm": {"ε1": -0.08, "ε2": 5.7}, "dip_in_reflectance": {"wavelength_nm": 560, "reflectance_percent": 27}, "interband_ε2": {"0.5 eV": 35, "0.75 eV": 30, "1 eV": 14, "1.25 eV": 9.2, "1.5 eV": 9.5, "2 eV": 5.4, "3 eV": 6.6, "5 eV": 7.2}, "plasmonic_quality_−ε1/ε2_at_633_nm": 0.01, "colour_CIELAB": {"L*": 61, "a*": 6, "b*": -4, "C*": 7}, "sunlight_absorbed_by_an_opaque_piece_percent": 49, "daylight_through_a_10_nm_film_percent": 53, "width_of_hyperbolic_range_eV": 0.0, "absorption_of_a_small_sphere_in_water_um2_per_um3": {"400 to 700 nm": 23, "700 to 1350 nm": 12}, "mean_interband_ε2_from_800_to_2500_nm": 19}, "ground_state": {"method": "r²SCAN", "program": "dft", "energy_above_hull_meV_per_atom": 57, "magnetic_order": "none"}, "notes_on_the_results": {"notes": ["The free electrons' plasma energy is 4.35 eV (5.0 across c and 2.5 along c). The plasmon is given for light polarised across c, where the crystal conducts best. That polarisation's ε₁ first rises through zero at 1.89 eV, but with an ε₂ of 7.6 that is too damped to count as a plasmon. The lowest zero that is sharp, or has little loss, is the plasmon at 12.98 eV.", "Up to 8 eV, the mean ε₂ of the transitions between bands has a local peak of 7.7 at 2.6 eV. For light polarised across c, the ε₂ of the transitions between bands is already over 1 at 0.3 eV, the lowest energy that is looked at, so no onset is given. A clear window, in which it stays under 1 just above the plasmon, is looked for only where the plasmon lies under 5 eV.", "At 633 nm, by axis, ε is 0.67 + 7.2i across c and −1.6 + 2.9i along c. Depending on the polarisation, it reflects 35% across c and 40% along c, a contrast of 5 points.", "Between 0.5 and 5 eV, a small sphere of it in water absorbs with its most prominent peak at 1.87 eV, where its cross-section for each volume is 36 μm² per μm³ and ε is −3.0 + 3.1i for the polarisation that absorbs most. By 5 eV that cross-section has risen further, to 51. The sphere's plasmon needs ε₁ near −3.5 and a small ε₂.", "From 5.66 eV to 6.43 eV, ε₁ is negative for one polarisation and positive for another, and that is the widest of several such stretches. But to count as hyperbolic it has to be larger in size than ε₂ in both, and no such range is 0.05 eV wide. Within that stretch it comes nearest at 6.10 eV, where ε is 0.70 + 5.6i across c and −0.75 + 6.0i along c."]}, "run_times": {"this_property": ["r²SCAN single point with independent-particle optics (5 atoms, 576 k-points, 87 bands, k·p interpolation between the k-points): 79 s on 4 vCPUs (Intel Xeon)."]}}